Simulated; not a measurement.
{"material": "amorphous In₅₀Ga₂₈Zr₂₂ oxide", "family": "amorphous oxide semiconductors", "design": {"base": "In", "second": "Ga", "second_percent": 28, "third": "Zr", "third_percent": 22, "fourth": null, "fourth_percent": 0}, "nominal_atomic_percent": {"Ga": 10.73, "In": 19.16, "O": 61.69, "Zr": 8.43}, "method": "The learned potential PET-MAD-S 1.6 cooled 6 melts of about 100 atoms (starting temperature 3500 to 4200 K) at 77 to 92 K/ps, with its pressure corrected to DFT's, to 45% of their starting temperature, and then to 300 K in a few ps. r²SCAN+rVV10 then relaxed each glass's atoms and volume at 0 K. Springs kept the hot anions from pairing. So fast a quench leaves more disorder than a real glass has, and the composition may really crystallise or unmix. VASP then calculated the cells in r²SCAN+rVV10 at one k-point, without spin. A cell counts as relaxed if no force is over 0.15 eV/Å. A learned potential proposes how the ions follow a strain or a field, and directions in which it slides are pinned. That can leave one cell's modulus a fifth too high. The moduli are Voigt's averages, an upper bound. Neighbours are counted within 1.32 times the cation's usual distance to its three nearest anions, and their means are over the cations. The mean bond length averages each kind of bond's median. The formation energy is from the elements' crystals and molecules, whose runs had their own cutoff and k-meshes, with no correction. The electrons' responses are plain r²SCAN's. The spectrum is of independent electrons on a finer mesh, with the empty bands raised by HSE06's shift. Tauc's line is fitted where α is 30,000 to 200,000 per cm, and no gap is given where it ends well below the cells' lowest transitions. The index is at 633 nm, from ε∞ in a finite field, with that spectrum's dispersion.", "check_against_measurements": {"summary": "Against measurements on dense films and bulk glasses of oxides and oxynitrides, this method's mean error, and its root-mean-square error in a change, were: density 1% low and 5% (45 cases); Young's modulus 18% low and 21% (29 cases); index 1% high and 3% (34 cases); dielectric constant κ 3% low and 37% (76 cases); Tauc gap 13% low and 23% (31 cases, and 1 with no value). Over amorphous materials of all sorts, they were 1% high and 2% for 50 bond lengths, and 1% high and 13% for 53 coordination numbers. No formation energy or thermal conductivity was compared.", "properties": {"density": {"bar": "met", "least_change_taken_as_resolved": "12%"}, "Young's modulus": {"bar": "missed, with an error in a change of 21% (23% among films), against a bar of 11% and 64% for predicting no change", "least_change_taken_as_resolved": "26%"}, "refractive index": {"bar": "missed, with an error in a change of 4.1% among films, against a bar of 3.5% and 19% for predicting no change", "least_change_taken_as_resolved": "7%"}, "dielectric constant κ": {"bar": "missed, with an error in a change of 37% (45% among films), against a bar of 15% and 90% for predicting no change", "least_change_taken_as_resolved": "57%"}, "mean bond length": {"bar": "missed, with an error in a change of 2.7% among films, against a bar of 2% and 22% for predicting no change", "least_change_taken_as_resolved": "4%"}, "mean coordination number": {"bar": "missed, with an error in a change of 13% (15% among films), against a bar of 10% and 69% for predicting no change", "least_change_taken_as_resolved": "17%"}}}, "density_g_per_cm3": {"mean": 6.2, "standard_error": 0.058, "cells": 6}, "youngs_modulus_gpa": {"mean": 114.618, "standard_error": 6.104, "cells": 6}, "refractive_index": {"mean": 2.069, "standard_error": 0.005, "cells": 4}, "static_dielectric_constant": {"mean": 17.38, "standard_error": 0.488, "cells": 4}, "mean_coordination": {"mean": 5.558, "standard_error": 0.06, "cells": 6}, "mean_bond_length_angstrom": {"mean": 2.095, "standard_error": 0.003, "cells": 6}, "formation_energy_ev_per_atom": {"mean": -2.304, "standard_error": 0.008, "cells": 6}, "reuss_lower_bound_on_youngs_modulus_gpa": 100.424, "neighbours": {"Ga": {"O": {"number": 4.538, "median_distance_angstrom": 1.892}}, "In": {"O": {"number": 5.757, "median_distance_angstrom": 2.165}}, "O": {"Ga": {"number": 0.793, "median_distance_angstrom": 1.892}, "In": {"number": 1.78, "median_distance_angstrom": 2.165}, "Zr": {"number": 0.879, "median_distance_angstrom": 2.137}}, "Zr": {"O": {"number": 6.412, "median_distance_angstrom": 2.137}}}, "notes_on_the_results": {"remarks": ["HSE06's highest filled and lowest empty levels at Γ, which may be a defect's, lie 3.46, 3.25, 3.14, 3.27 eV apart in the cells. It puts the six levels on each side of the gap 1.11 eV further apart, on average, than r²SCAN does.", "No Tauc gap is given, since the fitted line ends below the cells' lowest transitions.", "The cells' own indices are 2.076, 2.055, 2.079, 2.065, and those cells' mean density is 6.181 g/cm³."]}, "run_times": ["melt and quench on the learned potential PET-MAD-S 1.6 (with VASP's single points, to correct its pressure), 6 runs (99 to 102 atoms): 2,902 to 4,766 s each on 16 vCPUs (AMD EPYC).", "r²SCAN+rVV10 relaxation in VASP, 6 runs (99 to 102 atoms): 2,574 to 8,181 s each on 16 vCPUs (AMD EPYC, Intel Xeon).", "r²SCAN response to a field in VASP, 4 runs (99 to 102 atoms): 1,965 to 3,353 s each on 16 vCPUs (AMD EPYC).", "r²SCAN+rVV10 force constants in VASP, 4 runs (99 to 102 atoms): 1,801 to 3,160 s each on 16 vCPUs (AMD EPYC).", "r²SCAN+rVV10 elastic constants in VASP, 6 runs (99 to 102 atoms): 2,610 to 3,713 s each on 16 vCPUs (AMD EPYC).", "HSE06 levels in VASP, 4 runs (99 to 102 atoms): 355 to 460 s each on 16 vCPUs (AMD EPYC).", "r²SCAN optical spectrum in VASP, 4 runs (99 to 102 atoms): 1,709 to 4,287 s each on 16 vCPUs (AMD EPYC, Intel Xeon)."]}